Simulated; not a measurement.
{"formula": "Mg2Pd9As", "space_group": "P4/mmm", "property": "relaxed structure and formation energy", "method": {"name": "r²SCAN", "program": "dft", "known_error": "On alloys and other crystals with few anions or none in our tests, it missed measured formation enthalpies by 0.05 eV per atom and volumes by 1.5% on average. Its competing phases and elements may have used any of our builds. Put on one zero, their energies agreed within 0.13 meV per atom in nine of ten, but about one magnetic run in fifty ended in another state."}, "notes": ["A learned potential took the relaxation's first steps, and DFT finished it. No distortion of lower symmetry was looked for, except any that an order of spins or orbitals brings, so the crystal may be unstable against one.", "The hull is built from a list of measured and predicted phases of these elements, in the same method. Most of those were relaxed by a learned potential and then loosely by DFT, which in a few left the potential's cell as it was.", "In our tests the cohesive energies of 22 transition metals missed by 0.4 eV per atom on average, and a compound carries its elements' errors in proportion.", "The states at the Fermi level are averaged over about 0.1 eV.", "A label such as Pd1 counts that element's sites, in the structure's order.", "The formation energy is relative to hcp Mg, fcc Pd (ferromagnetic in r²SCAN, unlike the real metal; the moments lower that metal by about 10 meV per Pd atom) and black As (not its usual form).", "Our list of phases has no other structure of this formula, so none was compared."], "structure": {"cell": {"a": 3.915, "c": 11.852}, "sites": [["Mg", "2g", 0, 0, 0.3346], ["Pd", "1c", 0.5, 0.5, 0], ["Pd", "2e", 0, 0.5, 0.5], ["Pd", "2h", 0.5, 0.5, 0.3315], ["Pd", "4i", 0, 0.5, 0.1639], ["As", "1a", 0, 0, 0]], "relaxed_in": "r²SCAN", "before_relaxation": {"source": "a calculated one from the Alexandria database", "space_group": "P4/mmm", "cell": {"a": 3.945, "c": 11.985}, "sites": [["Mg", "2g", 0, 0, 0.3344], ["Pd", "1c", 0.5, 0.5, 0], ["Pd", "2e", 0, 0.5, 0.5], ["Pd", "2h", 0.5, 0.5, 0.3309], ["Pd", "4i", 0, 0.5, 0.1638], ["As", "1a", 0, 0, 0]]}}, "values": {"formation_energy_eV_per_atom": -0.383, "energy_above_hull_meV_per_atom": 86, "cohesive_energy_eV_per_atom": 3.98, "band_gap_eV": 0.0, "states_at_fermi_level_per_eV_per_atom": 0.78, "unenhanced_sommerfeld_coefficient_mJ_per_K2_per_mol_of_atoms": 1.85, "density_g_per_cm3": 9.89, "volume_Å3_per_atom": 15.14, "magnetic_order": "none", "dimensions_of_bonding": 3, "is_polar": false, "nearest_neighbours_Å": {"Pd–As": 2.76, "Pd–Pd": 2.76, "Mg–Pd": 2.77}, "neighbours": {"Mg": "12 Pd (8 at 2.77 and 4 at 2.82 Å) [cuboctahedron]", "Pd1": "8 Pd at 2.76 Å and 4 As at 2.77 Å", "Pd2": "8 Pd (4 at 2.77 and 4 at 2.80 Å) and 4 Mg at 2.77 Å [cuboctahedron]", "Pd3": "4 Mg at 2.77 Å and 8 Pd (4 at 2.79 and 4 at 2.80 Å) [cuboctahedron]", "Pd4": "8 Pd (2 at 2.76, 4 at 2.77 and 2 at 2.79 Å), 2 As at 2.76 Å and 2 Mg at 2.82 Å", "As": "12 Pd (8 at 2.76 and 4 at 2.77 Å) [AsPd₁₂ cuboctahedron]"}, "shortest_distances_of_other_pairs_Å": {"Mg–Mg": 3.91}, "lowest_mixture_of_other_formulas": [{"formula": "MgPd5As", "space_group": "P4/mmm", "share_of_atoms": 0.583, "formation_energy_eV_per_atom": -0.526, "structure_is_by_analogy": true}, {"formula": "MgPd5", "space_group": "Cmmm", "share_of_atoms": 0.25, "formation_energy_eV_per_atom": -0.334, "structure_is_from": "Alexandria"}, {"formula": "MgPd3", "space_group": "I4/mmm", "share_of_atoms": 0.167, "formation_energy_eV_per_atom": -0.471, "structure_is_from": "the Materials Project"}], "energy_above_that_mixture_meV_per_atom": 86}, "notes_on_the_results": {"notes": ["Through its 4 As, Pd1 shares edges with 12 Pd, and corners with 20 Pd (Pd–As–Pd 120 to 180°). Through its 2 As, Pd4 shares edges with 3 Pd, and corners with 16 Pd (Pd–As–Pd 60 to 180°). That count leaves out Mg.", "No lower state came from starting with parallel or opposed spins."]}, "run_times": {"relaxation_and_ground_state": ["The learned potential PET-MAD, first guess at the structure, which DFT may not use (12 atoms): 11 s on 4 vCPUs (AMD EPYC).", "r²SCAN single point, 10 runs (12 atoms): from 7 s (50 k-points, spin-polarised) to 23 s (243 k-points, spin-polarised, light settings) on 4 vCPUs, summing to 2.9 min.", "r²SCAN single point, 2 runs (12 atoms, 243 k-points, spin-polarised, light settings): 28 to 41 s each on 16 vCPUs (Intel Xeon).", "r²SCAN relaxation (12 atoms, 196 k-points, 5 steps): 13 s on 16 vCPUs (Intel Xeon).", "r²SCAN single point with band energies (12 atoms, 256 k-points, bands at 126 k-points): 9 s on 16 vCPUs (AMD EPYC).", "Together these used 36 vCPU-minutes."]}}